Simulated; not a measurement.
{"formula": "Ca5Pb3", "space_group": "P6_3/mcm", "property": "orbital make-up of the electronic states", "method": {"name": "r²SCAN, with Löwdin's projections of the states", "program": "our DFT code", "known_error": "In our tests on 61 crystals, our DFT code and VASP agreed within 0.05 eV on a centre and 1 point on a share nine times in ten, but another choice of orbitals often changes a share by 10 to 60% of itself, and typically moves a centre by 0.1 eV, or by 0.3 for an early metal's d and 0.7 for a metal's p."}, "notes": ["Our DFT code projects the states on free atoms' orbitals, made orthogonal by Löwdin's method, and our own script averages over energy, so counts and shares are approximate.", "A shell's centre is the mean energy of the middle 80% of its filled states, over all its element's atoms, and its marks are the means around their 10% and 90% points. Its count includes its share of the bonds, so a formally empty shell has one too.", "Energies are from the Fermi level, and states are counted down to −17 eV. A shell may have gaps between its marks, so its centre is a mean and needn't be a level. Weight in a distant band can pull a mark far out, and the centre too.", "Densities of states are of both spins, and are converged to about 5%, except beside narrow peaks and in dips. Those at the Fermi level are averaged over about 0.1 eV, so beside a steep edge they take in its tail.", "The rest of the states lies in shells that aren't named, such as most elements' outer s, or in no orbital, as between the atoms. Most metals' empty p shells aren't projected on, so their neighbours' counts and shares take in part of that weight.", "The empty d shell of Ca is projected on for the shares, and not for the counts.", "The d shell of Ca is wide enough to take in part of the neighbours' states, so its weight at the Fermi level can be too high.", "These states are calculated without spin–orbit coupling, which would split Pb 6p.", "The remaining notes are on the crystal's structure and ground state.", "A real form can lie above another if it is made at high pressure or temperature. DFT can also misrank two forms, as r²SCAN puts rutile above anatase, and hcp Co above bcc."], "values": {"filled_shells": {"Pb 6s": {"electrons_per_atom": 1.8, "centre_eV": -8.26, "lower_mark_eV": -8.7, "upper_mark_eV": -6.6}, "Pb 6p": {"electrons_per_atom": 4.1, "centre_eV": -1.33, "lower_mark_eV": -2.6, "upper_mark_eV": -0.3}}, "states_at_the_fermi_level_per_eV_per_atom": 0.73, "mean_states_per_eV_per_atom_in_ranges_from_the_fermi_level": {"−1.5 to 0 eV": 0.78, "−0.3 to 0 eV": 0.65, "0 to 0.3 eV": 0.64, "0 to 1.5 eV": 0.38}, "shares_at_the_fermi_level_percent": {"Pb 6p": 52, "Ca 3d": 42, "Pb 6s": 1, "the rest": 5}, "states_at_the_fermi_level_per_eV_per_atom_of_its_element": {"Ca 3d": 0.49, "Pb 6s": 0.011, "Pb 6p": 1.02}}, "structure": {"cell": {"a": 9.417, "c": 6.907}, "sites": [["Ca", "4d", "1/3", "2/3", 0], ["Ca", "6g", 0.2715, 0, 0.25], ["Pb", "6g", 0.6159, 0, 0.25]], "relaxed_in": "r²SCAN", "starting_structure": "a calculated one from the Materials Project"}, "ground_state": {"method": "r²SCAN", "program": "our DFT code", "energy_above_hull_meV_per_atom": 25, "magnetic_order": "none"}, "notes_on_the_results": {"notes": ["Within 1.5 eV of the Fermi level the density of states, per eV and atom and averaged over about 0.1 eV, is highest (1.08) at −0.95 eV. It stays above half of that from −1.63 to +0.18 eV, which reaches beyond those 1.5 eV. Within 1.5 eV of the Fermi level it is lowest (0.15) at +0.50 eV.", "The remaining notes are on the crystal's structure and ground state.", "Another structure of this formula, one built by analogy with a form of Ca₅Sn₃, in space group I4/mcm, lies 10 meV per atom below the crystal."]}, "run_times": {"this_property": ["Our DFT code, r²SCAN single point with density of states, 2 runs (16 atoms, 5×5×5 k-mesh, 640-point k-mesh for the density of states): 31 to 32 s each on 16 vCPUs (AMD EPYC).", "Of these, the runs added for the analysis of the shells (methods run: r²SCAN) used 8.5 vCPU-minutes.", "Of these, the runs added for the analysis of the Fermi level (methods run: r²SCAN) used 8.3 vCPU-minutes.", "A calculation may also rest on runs that weren't added for it."]}}